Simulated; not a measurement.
{"property": "XPS core-level shifts at a defect", "host": "β-Si₃N₄", "formula": "Si3N4", "space_group": "P6_3/m", "defect": "Ge on a site of Si next to an interstitial H", "symbol": "Ge_Si–H_i(-1)", "charge": -1, "series": ["Core-level shifts of Ge in β-Si₃N₄", "Core-level shifts of the host's atoms around a guest on a site of Si next to an interstitial H in β-Si₃N₄"], "method": "Every value is calculated by DFT, and not measured, in the plane-wave PAW program VASP 6.6.1. The cell has 168 sites, on a lattice from r²SCAN in our DFT code, with one mean-value k-point, a cutoff of 410 eV, a finer grid for the density than usual and the PAW files Ge_d_GW, H, N and Si_GW. The start is the lowest state of this charge in an earlier search of many sites, shapes and spins, in r²SCAN and HSE06. Its relaxation is in the meta-GGA r²SCAN, as a closed shell. That state's bonds, charges and core levels are used to choose at most three atoms, within 5.5 Å of the defect. On that structure, r²SCAN, the screened hybrid HSE06 and the GGA PBEsol give each one's binding energy as the difference of two total energies (ΔSCF), without and with a whole core hole. Its electron leaves the cell, the valence electrons relax, and the atoms and the other core electrons are held. The hole has no spin, and there is no spin–orbit coupling. Such an energy holds a constant of the PAW file, so only its shift is given, from a reference in the same supercell. Our own code aligns each cell with the perfect one by its far atoms' core levels, and takes out the potential of a charged defect's images, as Kumagai and Oba's point charges (Phys. Rev. B 89, 195205) in the crystal's calculated static permittivity. Bader charges are from critic2, with the smooth valence density summed in the whole density's basins, so they can differ from all-electron ones. The warm-ups start from neutral atoms' density, which in a charged cell draws a harmless warning from VASP's mixer (BRMIX).", "definitions": "A positive shift is to a higher binding energy. It's that between two peaks of one sample, with one Fermi level, in the limit of few defects. A defect that moves the Fermi level also moves all the peaks together, which isn't counted. A charged defect's own potential is counted, with no screening by free carriers or by a nearby defect of the other sign. The initial-state part is from the Kohn–Sham core level in the ground state, and the screening part is the rest, which is negative where the electrons screen the hole better than at the reference. The final state is the one that an SCF with a closed shell reached, and there are no satellites, widths or intensities. Few atoms lie beside a dilute defect, so a shift doesn't show that its peak could be seen. A small v is a vacancy.", "lab_check": "This method missed its lab check, whose mark was a mean miss of 25%. On 36 shifts of a host's atom with one or two known bonds changed, r²SCAN's mean miss was 0.63 eV, or 56% of the measured shifts' mean size (59% in HSE06 and 52% in PBEsol). Of the 34 that were measured at 0.3 eV or more, it gave 33 the right sign and 1 almost no shift, but it gave the smaller shift of Si–H in silicon the wrong sign. All are lines of O, C, Si, Ge or As, so no metal's line was checked, and none was measured at a lone defect in a bulk crystal. They are of the same bond at a surface, at an interface or in a film, where its strain, screening and charge differ. Our shift was too large in 13 of the 14 where our defect was charged (mostly O–H), and too small in 15 of the 22 where it was neutral. On 6 shifts between two forms of a guest, mostly in heavily doped or implanted samples, r²SCAN's mean miss was 2.55 eV (89%), with every sign right. Most of that miss is from two shifts in SiO₂ between forms of opposite charge, which it made about 2.5 times too large.", "known_error": "In our tests in r²SCAN, a cell about twice as large moved 35 shifts at 16 charged defects by a mean 0.02 eV (1.5% of their mean size) and at most 0.08, and 12 shifts at 6 neutral ones by a mean 0.04 eV (6%) and at most 0.15, at a deep defect in silicon. A cutoff of 600 eV with harder PAW files for the light elements moved 20 shifts by a mean 0.01 eV (0.7%). Like atoms' core levels in the perfect cells differ by up to 0.04 eV, and mostly by under 0.01, so a shift of under 0.1 eV means little. Searching 61 defects again, with three times the random moves, found a lower state at 7 of their 183 stable charges (4%).", "notes": ["H has no core level."], "lines": [{"line": "Ge 2p", "atom": "Ge1", "which": "the defect's own Ge", "neighbours_in_r²SCAN": "3 N at 1.96 to 2.03 Å", "Bader_charge_in_r²SCAN_e": 1.1, "against": "the line of Ge_Si(0) in the same crystal", "shift_eV": {"r²SCAN": -2.1, "HSE06": -2.09, "PBEsol": -2.01}, "agreement_between_methods": "The three methods agree on the sign. They span 0.09 eV, or 4% of their mean size.", "parts_in_r²SCAN_eV": {"initial_state": -2.0, "screening": -0.1}, "alignment_and_images_included_in_r²SCAN_eV": -0.42, "reference_sites_in_r²SCAN": [{"neighbours": "4 N at 1.82 Å", "Bader_charge_e": 2.19}]}, {"line": "N 1s", "atom": "N3", "which": "an N that is bonded to H, and is on or near a site of its own, 1.0 Å from the nearest part of the defect", "neighbours_in_r²SCAN": "1 H at 1.01 Å and 2 Si at 1.69 Å", "Bader_charge_in_r²SCAN_e": -2.04, "against": "the line of N on the same kind of site in the perfect crystal", "shift_eV": {"r²SCAN": -0.63, "HSE06": -0.66, "PBEsol": -0.67}, "shift_from_the_mean_line_of_all_its_sites_eV": {"r²SCAN": -0.93, "HSE06": -0.97, "PBEsol": -0.96}, "agreement_between_methods": "The three methods agree on the sign. They span 0.04 eV, or 6% of their mean size.", "parts_in_r²SCAN_eV": {"initial_state": -0.91, "screening": 0.28}, "alignment_and_images_included_in_r²SCAN_eV": -0.42, "reference_sites_in_r²SCAN": [{"share": 0.75, "neighbours": "3 Si at 1.73 to 1.74 Å", "Bader_charge_e": -2.33, "shift_from_the_mean_eV": 0.1}, {"is_this_atom's": true, "share": 0.25, "neighbours": "3 Si at 1.73 Å", "Bader_charge_e": -2.33, "shift_from_the_mean_eV": -0.3}]}, {"line": "N 1s", "atom": "N4", "which": "of the N at and around the defect, the one with the largest initial-state shift, which is on or near a site of its own, 1.8 Å from the nearest part of the defect", "neighbours_in_r²SCAN": "2 Si at 1.70 Å and 1 Ge at 2.03 Å", "Bader_charge_in_r²SCAN_e": -2.15, "against": "the line of N on the same kind of site in the perfect crystal", "shift_eV": {"r²SCAN": -1.55, "HSE06": -1.56, "PBEsol": -1.48}, "shift_from_the_mean_line_of_all_its_sites_eV": {"r²SCAN": -1.45, "HSE06": -1.46, "PBEsol": -1.38}, "agreement_between_methods": "The three methods agree on the sign. They span 0.08 eV, or 5% of their mean size.", "parts_in_r²SCAN_eV": {"initial_state": -1.17, "screening": -0.38}, "alignment_and_images_included_in_r²SCAN_eV": -0.43, "reference_sites_in_r²SCAN": [{"is_this_atom's": true, "share": 0.75, "neighbours": "3 Si at 1.73 to 1.74 Å", "Bader_charge_e": -2.33, "shift_from_the_mean_eV": 0.1}, {"share": 0.25, "neighbours": "3 Si at 1.73 Å", "Bader_charge_e": -2.33, "shift_from_the_mean_eV": -0.3}]}], "structure_in_r²SCAN": {"shape": "One Ge lies between the sites, with 3 N at 1.96 to 2.03 Å. One H lies between the sites, with 1 N at 1.01 Å. A 4-fold site of Si is empty, 1.72 Å from the Ge and 0.87 Å from the H. Those two atoms are 2.59 Å apart.", "largest_force_eV_per_Å": 0.02, "triplet_above_the_closed_shell_at_this_structure_and_k_point_eV": 3.5, "nearest_and_most_shifted_atoms": {"columns": "atom, x, y and z (Å from the defect's middle), Bader charge (e), and initial-state shift (eV; Ge 2p, N 1s and Si 2p) from its own site in the perfect crystal, or for one of the defect's own atoms from its reference", "rows": ["Ge1 -1.220 -0.758 0.000 +1.10 -2.00", "H2 1.001 0.570 0.001 +0.49 –", "N3 1.946 0.933 -0.001 -2.04 -0.91", "N4 -0.768 0.562 -1.479 -2.15 -1.17", "N5 -0.767 0.562 1.479 -2.15 -1.17", "N6 0.527 -1.648 0.001 -2.16 -1.13", "Si7 2.039 2.621 -0.002 +3.12 -0.67", "Si8 3.212 -0.186 0.000 +3.12 -0.65", "N9 -3.096 0.992 -0.001 -2.33 -0.42", "N10 0.447 3.306 -0.001 -2.33 -0.45", "Si11 -2.240 1.406 1.482 +3.10 -0.73", "Si12 -2.241 1.407 -1.485 +3.10 -0.73", "Si13 0.172 0.164 -2.835 +3.10 -0.68", "Si14 0.173 0.164 2.835 +3.10 -0.68", "Si15 0.497 -2.540 -1.446 +3.11 -0.74", "Si16 0.497 -2.540 1.447 +3.11 -0.74"]}, "references": {"Ge_Si(0)": "One Ge lies on a 4-fold site of Si, with 4 N at 1.82 Å."}, "primitive_cell_Å": ["0.0000 0.0000 -2.9061", "3.8027 -6.5865 0.0000", "-7.6055 0.0000 0.0000"], "supercell_matrix": [[0, 2, 1], [0, 1, -1], [-4, -1, 0]], "nearest_image_Å": 13.2}, "run_times": ["r²SCAN relaxation in VASP, with core levels and a triplet's single point, 2 runs (168 to 169 atoms): 635 to 843 s each on 16 vCPUs (AMD EPYC, Intel Xeon).", "r²SCAN relaxation of the perfect cell in VASP, with core levels (168 atoms): 312 s on 16 vCPUs (AMD EPYC).", "r²SCAN single point in VASP, and its Bader charges in critic2, 3 runs (168 to 169 atoms): 313 to 428 s each on 16 vCPUs (AMD EPYC).", "r²SCAN single points without a core hole and with each, in VASP, from a semilocal warm-up, 3 runs (168 to 169 atoms): 261 to 979 s each on 16 vCPUs (AMD EPYC, Intel Xeon).", "HSE06 single point without a core hole, in VASP, from a semilocal warm-up, 3 runs (168 to 169 atoms): 697 to 957 s each on 16 vCPUs (AMD EPYC, Intel Xeon).", "HSE06 single point with a core hole, in VASP, from a semilocal warm-up, 6 runs (168 to 169 atoms): 786 to 1,200 s each on 16 vCPUs (AMD EPYC, Intel Xeon).", "PBEsol single points without a core hole and with each, in VASP, from a semilocal warm-up, 3 runs (168 to 169 atoms): 326 to 590 s each on 16 vCPUs (AMD EPYC, Intel Xeon).", "PBEsol single point without a core hole, in VASP, from a semilocal warm-up (168 atoms): 283 s on 16 vCPUs (AMD EPYC)."]}